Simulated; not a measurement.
{"formula": "Ba3BiFe2O8", "space_group": "P-3m1", "property": "magnetic ordering temperature, exchange couplings and magnons", "method": {"name": "r²SCAN+U (U = 2.5 eV on Fe) fit to collinear orders' energies, with a classical Monte Carlo", "program": "The DFT code and UppASD 6.0.2", "known_error": "On oxides and fluorides with a U it was mostly too low, and came within a quarter of the measured ordering temperature for 7 of 9 in our first test but only 1 of 11 in a second, where it gave 0.1 to 2 times the measured one, and it was far too high for a ferromagnetic iodide."}, "notes": ["The couplings are from the energies of collinear orders, with the relaxed crystal held. 13 runs were made, in cells of up to 28 atoms. The k-meshes have 18 to 36 points.", "The Curie–Weiss temperature is much rougher than an ordering temperature, and can have the wrong sign where couplings compete.", "With the same couplings, quantum spins S would have mean-field and Curie–Weiss temperatures (S + 1)/S times as large as these classical ones.", "With a U the couplings and magnons may still be too strong. Classical spins order too low, which can hide that in the temperature.", "The values leave out spin–orbit coupling.", "The remaining notes are on the crystal's structure and ground state.", "In our tests on oxides, the gap in r²SCAN with a U missed measured ones by 0.5 eV on average, and was about as often too wide as too narrow.", "r²SCAN+U can choose the wrong magnetic order, or give one to a crystal that really has none."], "caution": "Some of these results are doubtful; see the notes after them.", "structure": {"cell": {"a": 5.978, "c": 7.561}, "sites": [["Ba", "1a", 0, 0, 0], ["Ba", "2d", "1/3", "2/3", 0.3421], ["Bi", "1b", 0, 0, 0.5], ["Fe", "2d", "1/3", "2/3", 0.7898], ["O", "2d", "1/3", "2/3", 0.0252], ["O", "6i", 0.1686, 0.8314, 0.6829]], "relaxed_in": "r²SCAN+U (U = 2.5 eV on Fe)", "starting_structure": "a calculated one from the Alexandria database"}, "values": {"neel_temperature_K": null}, "ground_state": {"method": "r²SCAN+U", "program": "dft", "energy_above_hull_meV_per_atom": 74, "magnetic_order": "antiferromagnetic"}, "notes_on_the_results": {"notes": ["The fit is too poor for any of the figures below to be given as a value. Such a misfit comes from couplings of more than two spins, from orbitals that are filled differently in different orders, or from longer couplings than could be fitted.", "They are fitted to E = −Σ J e·e over pairs of unit vectors, so a positive J favours parallel spins. There are 6 couplings, out to 8.2 Å, which take in those of longer bonds. Of the couplings, 3 are too small to tell from none, and taken as none. The fit misses the energies by 14 meV per spin, where those energies span 230 meV per spin. The spins are Fe 4.4 μB, by the orders' net moments.", "The chief couplings in meV, each with the first atom's number of such neighbours: Fe–Fe +33.3 (3 at 5.58 Å), +11.9 (6 at 5.98 Å), +38.9 (3 at 8.18 Å).", "All of one atom's couplings add up to: Fe +288 meV.", "In the model this order is stable against every small turn, so no spiral, canting or other order lies lower.", "In a classical Monte Carlo (UppASD) it orders at 711 K, against 1110 K in mean field. In one direction its order has next to no stiffness, since its layers or chains are hardly coupled or since couplings cancel, and a lone layer or chain of such spins never quite orders. So the Monte Carlo's figure is only an estimate: the temperature at which the order spreads across the finite sample that was simulated, or across one of its layers. Whether and where the real crystal orders would depend on its anisotropy and on quantum fluctuations, which are left out. The Curie–Weiss temperature is +1110 K for these classical spins.", "Magnons, by UppASD's linear spin-wave theory without anisotropy: their band is 195 meV wide, and a softer mode lies below the long waves, so no speed is given for them."]}, "run_times": {"this_property": ["r²SCAN+U single point, 10 runs (spin-polarised): from 10 s (14 atoms, 36 k-points) to 65 s (28 atoms, 36 k-points) on 4 vCPUs (AMD EPYC), summing to 4.6 min.", "r²SCAN+U single point, 3 runs (28 atoms, 24 k-points, spin-polarised): 8 to 11 s each on 16 vCPUs (AMD EPYC), summing to 29 s.", "UppASD, classical Heisenberg Monte Carlo temperature scan with the model's ground state and spin waves (4 spins and 24 couplings per cell, supercells of some thousands of spins): 61 s on 16 vCPUs (AMD EPYC).", "Together these used 43 vCPU-minutes."]}}